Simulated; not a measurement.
{"formula": "ZnGa4As4S", "space_group": "R3m", "property": "point defect", "of": {"defect": "Ga on Zn's site"}, "method": {"name": "r²SCAN supercell at one k-point, searched from several starting structures in PBEsol, corrected for its size, and set against HSE06's band edges", "program": "VASP 6.6.1, with our DFT code for the band edges and the permittivity, and pydefect 0.10.1 for the correction"}, "notes": ["Charges from +1 to −1 were calculated, in a supercell of 70 atoms whose images lie 10.5 Å apart. There, at one mean-value k-point, away from Γ, VASP relaxed eleven defect structures with PBEsol, and then, with r²SCAN, the best at each charge that the defect held. A relaxation stops, often at its first step in the second functional, once it is predicted to gain under 4 meV more in the first or 8 meV in the second, and that gain is counted. One that runs out of steps may have up to 50 meV left. The size correction (after Kumagai and Oba) uses a static permittivity of 12.3 to 12.8 by axis.", "Only the nearest neighbours are listed, so longer bonds may be left out."], "caution": "Some of these results are doubtful; see the notes after them.", "values": {"host_band_gap_eV": 1.42, "stable_charges": [1, -1], "further_charges_may_be_stable": true, "transition_levels": [{"charges": "+1/-1", "above_valence_band_eV": 1.21, "below_conduction_band_eV": 0.21}], "formation_energy_with_fermi_level_at_valence_band_top_eV": {"+1": -0.25, "-1": 2.17}, "formation_energy_with_fermi_level_in_mid_gap_eV": 0.46, "growth_for_these_energies": {"favours_the_defect": "most", "chemical_potentials_from_elements_at_0_K_eV": {"Ga": 0.0, "Zn": -0.41}, "in_equilibrium_with": ["the phases into which the crystal would decompose, in its place", "solid ZnS from the Materials Project", "solid GaS from the Materials Project"]}, "opposite_growth": {"chemical_potentials_from_elements_at_0_K_eV": {"Ga": -0.68, "Zn": -0.22}, "in_equilibrium_with": ["the phases into which the crystal would decompose, in its place", "solid GaAs from the Materials Project", "solid Zn₃As₂ from the Materials Project", "solid ZnAs₂ from the Materials Project"], "adds_to_formation_energy_eV": 0.87}}, "structure": {"cell": {"a": 3.977, "c": 48.6}, "sites": [["Zn", "3a", 0, 0, 0], ["Ga", "3a", 0, 0, 0.1994], ["Ga", "3a", 0, 0, 0.3978], ["Ga", "3a", 0, 0, 0.6003], ["Ga", "3a", 0, 0, 0.7985], ["As", "3a", 0, 0, 0.1486], ["As", "3a", 0, 0, 0.5496], ["As", "3a", 0, 0, 0.7477], ["As", "3a", 0, 0, 0.9505], ["S", "3a", 0, 0, 0.3501]], "relaxed_in": "r²SCAN", "starting_structure": "a calculated one, made by putting other elements into a structure from the Materials Project or the Crystallography Open Database and relaxing it with the learned potential PET-OMat"}, "ground_state": {"method": "r²SCAN", "program": "our DFT code", "energy_above_hull_meV_per_atom": 22, "magnetic_order": "none"}, "notes_on_the_results": {"notes": ["Aligned by the mean electrostatic potential, HSE06's valence-band top lies 0.16 eV below r²SCAN's, and its conduction-band bottom 0.24 eV above r²SCAN's, whose gap is 1.02 eV with the supercell's settings. Unless it is said below, a deep level stays put while those edges move, so its depth changes by that edge's shift.", "The level (+1/−1) takes more than one electron at once, but there the charge 0 lies 0.02 eV higher with its electron self-trapped (and its self-interaction taken out), so near that a negative U isn't shown.", "At a charge of +1, it has 3 S at 2.40 Å and 1 As at 2.41 Å, where Zn had 1 As at 2.41 Å and 3 S at 2.44 Å. At a charge of −1, it has 3 S at 2.72 Å and 1 As at 2.75 Å, where Zn had 1 As at 2.41 Å and 3 S at 2.44 Å, and lies 0.6 Å off the site.", "These energies put the crystal 22 meV per atom above its competing phases of other formulas, which is within the functional's error, so it is taken as level with them, which narrows the chemical potentials' range or fixes them.", "The following capture's numbers are only for information, and aren't settled, since one of its two states is never stable. At a charge of 0 the defect can capture a hole from the valence-band top, which frees 1.23 eV. The atoms then move, by 3.1 amu^½ Å in mass-weighted distance, and give 0.62 eV to phonons, so the emission peaks at 0.61 eV. Of that relaxation, 0.03 eV is the correction for the cell's size, mostly for the ions' polarisation beyond it. The motion and its forces are only those within the cell. By the forces that set off that motion, the phonons' mean energy is 25 meV, and so the Huang–Rhys factor is 24. That makes the band 0.30 eV wide at half its height in the cold, and 0.44 eV at 300 K. The two states' parabolas cross 0.15 eV up, which is the classical barrier to capture without light. Any error in HSE06's gap passes into these energies. This capture is at the level (+1/0), 1.23 eV above the valence-band top and 0.19 eV below the conduction-band bottom. That isn't among the levels above, since the state at a charge of 0 misses being stable by 0.02 eV where it comes nearest. In that state the electron traps itself. 38% of its orbital is on one Ga, with 32% in all on three S and 9% on one As nearby. The Ga's 3 bonds to S, of 2.40 Å, lengthen by 0.18 Å, and its bond to As, of 2.41 Å, lengthens by 0.10 Å.", "With the Fermi level at the valence-band top, the formation energy is 0.98 eV at a charge of 0. By these runs that charge is never stable.", "With the Fermi level less than 0.25 eV above the valence-band top its energy is below zero, so it would form until it had pushed the Fermi level back.", "The remaining notes are on the crystal's structure and ground state.", "At its size, the gap in r²SCAN is typically 20 to 40% too narrow, by our tests, and can be under half the real one."], "on_the_method": {"known_error": "This sort of defect wasn't checked systematically, but donors' levels deeper than 0.1 eV were 0.4 eV from measured ones on average, and anion vacancies' 0.6 eV; formation energies were 0.5 eV off for Schottky and Frenkel pairs, nearly all in halides, and a like calculation of neutral oxygen vacancies was 0.8 eV off."}}, "run_times": {"this_property": ["Our DFT code, r²SCAN single point (10 atoms, 49 k-points): 7 s on 4 vCPUs (Intel Xeon 6975P-C).", "Our DFT code, HSE06 single point with band energies (10 atoms, 100 k-points, bands at 2 k-points): 1.9 min on 16 vCPUs (AMD EPYC).", "Our DFT code, r²SCAN single point with band energies (10 atoms, 100 k-points, bands at 4 k-points): 11 s on 4 vCPUs (AMD EPYC).", "Our DFT code, r²SCAN DFPT Γ-point phonons, permittivity and Born charges with their ground state (10 atoms, 121 k-points, 484-point k-mesh for the density and further k-points of its own for the field's response): 3.0 min on 16 vCPUs (AMD EPYC).", "pydefect, finite-size charge corrections, 14 runs: 2 to 3 s each on 4 vCPUs (Intel Xeon), summing to 29 s.", "Its runs, timed or not, include those on the perfect crystal, and any on an element, but not those behind its hull of competing phases."]}}